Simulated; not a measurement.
{"formula": "BaZrF6", "space_group": "Cmme", "property": "orbital make-up of the electronic states", "method": {"name": "r²SCAN, with Löwdin's projections of the states", "program": "our DFT code", "known_error": "In our tests on 61 crystals, our DFT code and VASP agreed within 0.05 eV on a centre and 1 point on a share nine times in ten, but another choice of orbitals often changes a share by 10 to 60% of itself, and typically moves a centre by 0.1 eV, or by 0.3 for an early metal's d and 0.7 for a metal's p."}, "notes": ["Our DFT code projects the states on free atoms' orbitals, made orthogonal by Löwdin's method, and our own script averages over energy, so counts and shares are approximate.", "A shell's centre is the mean energy of the middle 80% of its filled states, over all its element's atoms, and its marks are the means around their 10% and 90% points. Its count includes its share of the bonds, so a formally empty shell has one too.", "What a shell has below the lowest energy that is counted, as in the 2s bands of N, O and F, is left out, so its count can be short.", "Energies are from the valence-band top, and states are counted down to −12 eV, or −17 for Ba 5p. A shell may have gaps between its marks, so its centre is a mean and needn't be a level. Weight in a distant band can pull a mark far out, and the centre too.", "The shares of the highest filled and the lowest empty state are means over any states that are degenerate with them. Those within 0.3 eV can differ, since a flatter band nearby can outweigh that state.", "The rest of the states lies in shells that aren't named, such as most elements' outer s, or in no orbital, as between the atoms. Most metals' empty p shells aren't projected on, so their neighbours' counts and shares take in part of that weight.", "The empty d shell of Ba is projected on for the shares, and not for the counts.", "The d shell of Ba is wide enough to take in part of the neighbours' states, so its weight in the filled states can be too high.", "These states are calculated without spin–orbit coupling, which would split Ba 5p.", "The remaining notes are on the crystal's structure and ground state.", "A real form can lie above another if it is made at high pressure or temperature. DFT can also misrank two forms, as r²SCAN puts rutile above anatase, and hcp Co above bcc.", "The gap of a halide in r²SCAN is typically 25 to 35% too narrow, by our tests."], "values": {"filled_shells": {"Ba 5p": {"electrons_per_atom": 5.9, "centre_eV": -8.22, "lower_mark_eV": -8.5, "upper_mark_eV": -6.7}, "Zr 4d": {"electrons_per_atom": 1.5, "centre_eV": -2.56, "lower_mark_eV": -3.2, "upper_mark_eV": -1.3}, "F 2p": {"electrons_per_atom": 5.6, "centre_eV": -1.33, "lower_mark_eV": -2.9, "upper_mark_eV": -0.3}}, "shares_within_0.3_eV_of_the_valence_band_top_percent": {"F 2p": 98, "the rest": 2}, "shares_within_0.3_eV_of_the_conduction_band_bottom_percent": {"Zr 4d": 82, "F 2p": 13, "Ba 5d": 2, "the rest": 3}, "shares_of_the_highest_filled_state_percent": {"F 2p": 99, "the rest": 1}, "shares_of_the_lowest_empty_state_percent": {"Zr 4d": 82, "F 2p": 14, "the rest": 4}}, "structure": {"cell": {"a": 7.626, "b": 11.514, "c": 5.464}, "sites": [["Ba", "4g", 0, 0.25, 0.4377], ["Zr", "4a", 0.25, 0, 0], ["F", "8m", 0, 0.0658, 0.1586], ["F", "16o", 0.1924, 0.1265, 0.7518]], "relaxed_in": "r²SCAN", "starting_structure": "a measured one from the Crystallography Open Database"}, "ground_state": {"method": "r²SCAN", "program": "our DFT code", "energy_above_hull_meV_per_atom": 9, "magnetic_order": "none"}, "notes_on_the_results": {"notes": ["The highest energy at which Ba 5p holds most of the states is −7.98 eV, and the next band begins 4.50 eV above that.", "The remaining notes are on the crystal's structure and ground state.", "The crystal lies 9 meV per atom above another structure of this formula, a measured one (COD 2106543) in space group P2_1/c."]}, "run_times": {"this_property": ["Our DFT code, r²SCAN single point with density of states, 2 runs (16 atoms, 80 k-points, 810-point k-mesh for the density of states): 17 to 18 s each on 16 vCPUs (AMD EPYC).", "Of these, the runs added for the analysis of the shells (methods run: r²SCAN) used 4.5 vCPU-minutes.", "Of these, the runs added for the analysis of the band edges (methods run: r²SCAN) used 4.8 vCPU-minutes.", "A calculation may also rest on runs that weren't added for it."]}}